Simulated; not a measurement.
{"formula": "K2MgCl4", "space_group": "I4/mmm", "property": "Seebeck coefficient against doping and temperature", "of": {"carriers": "holes"}, "method": {"name": "Boltzmann equation at a constant relaxation time, on HSE06's bands with spin–orbit coupling, as our own script fitted them to its levels and r²SCAN's", "program": "Our DFT code and BoltzTraP2 26.3.1", "known_error": "In our only tests with gaps over 1 eV in r²SCAN, on three oxides and TiCoSb, whose gaps reach 2.2 eV, it fell short of all 14 measured coefficients, typically by a third."}, "notes": ["BoltzTraP2 interpolated the bands from 97 k-points that symmetry leaves distinct, and misses further points near the edges by about 2 meV.", "Each mass is that of one parabolic band with as many holes and the same conductivity or Seebeck coefficient.", "The values without an axis are for grains of all orientations side by side.", "While one sign of carrier conducts, the coefficient depends on how the relaxation time changes with energy, and not on its length. The second set of values has scattering in proportion to the density of states, which in doped crystals missed measurements by more, nearly always falling short, and sometimes had the wrong sign.", "Doping only moves the Fermi level in the static crystal's bands, which is crude at 10²¹ per cm³. Phonon drag and polarons are left out, and whether the crystal can be so doped or so heated isn't calculated.", "The remaining notes are on the crystal's structure and ground state.", "The gap of a halide in r²SCAN+rVV10 is typically 25 to 35% too narrow, by our tests."], "caution": "Some of these results are doubtful; see the notes after them.", "structure": {"cell": {"a": 4.896, "c": 15.502}, "sites": [["K", "4e", 0, 0, 0.3583], ["Mg", "2a", 0, 0, 0], ["Cl", "4c", 0, 0.5, 0], ["Cl", "4e", 0, 0, 0.1612]], "relaxed_in": "r²SCAN+rVV10", "starting_structure": "a calculated one from the Materials Project"}, "values": {"net_doping_per_cm3": [1e+18, 1e+19, 1e+20, 1e+21], "seebeck_coefficient_microvolt_per_K": {"300 K": [681, 483, 288, 125], "600 K": [790, 592, 395, 208], "900 K": [841, 643, 445, 251]}, "seebeck_coefficient_with_scattering_by_density_of_states_microvolt_per_K": {"300 K": [610, 412, 217, 44], "600 K": [717, 519, 322, 139], "900 K": [782, 583, 386, 196]}, "seebeck_coefficient_by_axis_microvolt_per_K": {"a": {"300 K": [691, 493, 300, 143], "600 K": [808, 610, 412, 225], "900 K": [859, 661, 463, 268]}, "c": {"300 K": [671, 473, 277, 105], "600 K": [769, 571, 373, 185], "900 K": [815, 617, 419, 224]}}, "conductivity_over_relaxation_time_1e18_per_ohm_m_s": {"300 K": [0.0092, 0.092, 0.89, 6.6], "600 K": [0.0055, 0.055, 0.54, 4.8], "900 K": [0.0042, 0.042, 0.41, 3.9]}, "conductivity_over_relaxation_time_by_axis_1e18_per_ohm_m_s": {"a": {"300 K": [0.0067, 0.067, 0.65, 5.2], "600 K": [0.0045, 0.045, 0.45, 4.1], "900 K": [0.0037, 0.037, 0.37, 3.6]}, "c": {"300 K": [0.014, 0.14, 1.4, 9.4], "600 K": [0.0074, 0.074, 0.73, 6.1], "900 K": [0.005, 0.05, 0.5, 4.5]}}, "fermi_level_below_the_valence_band_top_eV": {"300 K": [-0.14, -0.08, -0.02, 0.06], "600 K": [-0.36, -0.24, -0.12, 0.01], "900 K": [-0.6, -0.42, -0.24, -0.05]}, "conductivity_mass_in_electron_masses": {"300 K": [3.1, 3.1, 3.2, 4.3], "600 K": [5.1, 5.1, 5.2, 5.9], "900 K": [6.8, 6.8, 6.8, 7.3]}, "seebeck_mass_in_electron_masses": {"300 K": [4.3, 4.3, 4.3, 4.7], "600 K": [5.0, 5.0, 5.0, 5.1], "900 K": [4.9, 4.9, 4.9, 4.9]}, "highest_power_factor_over_relaxation_time_1e10_W_per_m_K2_s": {"300 K": 11, "600 K": 21, "900 K": 24}, "doping_at_that_power_factor_per_cm3": {"300 K": 6e+20, "600 K": 1e+21, "900 K": 1e+21}, "seebeck_coefficient_at_that_power_factor_microvolt_per_K": {"300 K": 159, "600 K": 208, "900 K": 251}, "gap_of_these_bands_eV": 6.37}, "ground_state": {"method": "r²SCAN+rVV10", "program": "our DFT code", "energy_above_hull_meV_per_atom": 14, "magnetic_order": "none"}, "notes_on_the_results": {"notes": ["The bands are r²SCAN's, corrected by a fit to HSE06's own levels at 56 k-points. Near the edges the fit misses a point that is left out of it by about 2 meV, on average.", "The bands have a gap of 6.37 eV, against a gap of 5.79 eV in r²SCAN with spin–orbit coupling.", "Within 0.3 eV of their top, the valence bands have maxima at the zone-boundary point k = (0.5, 0.5, 0) (2 valleys), at the zone-boundary point k = (0.5, 0.5, 0.5) (2 valleys, 0.14 eV lower), at the zone-boundary point k = (0.5, 0.5, 0.5) (2 valleys, 0.20 eV lower), at Γ (one valley, 0.21 eV lower) and further off at other points. Here k is in the reciprocal axes of the conventional cell. Valleys with a barrier of under 15 meV between them count as one.", "The highest power factor is sought among the dopings of 10¹⁷ to 10²¹ per cm³ that give the coefficient the carriers' own sign, and leave the Fermi level within 0.5 eV of the gap. At 600 and 900 K it is still rising at one of those limits.", "The remaining notes are on the crystal's structure and ground state.", "Only estimates put some other structures of this formula higher, so one may still be lower. They rest partly on a stored DFT result in ABINIT's r²SCAN, shifted by a fit to the scale of our DFT code's r²SCAN+rVV10, and partly on a structure that a learned potential relaxed, and DFT didn't."]}, "run_times": {"this_property": ["Our DFT code, r²SCAN single point, 2 runs (7 atoms): 5 s (75 k-points) and 8 s (243 k-points) on 4 vCPUs (AMD EPYC).", "Our DFT code, r²SCAN single point with band energies, 2 runs (7 atoms, 75 k-points): 6 s (bands at 7 k-points) and 8 s (bands at 39 k-points) on 4 vCPUs (AMD EPYC).", "Our DFT code, r²SCAN+SOC single point with band energies, 2 runs (7 atoms, 75 k-points): 6 s (bands at 30 k-points) and 42 s (bands at 85 k-points) on 16 vCPUs.", "Our DFT code, r²SCAN+SOC single point with band energies, 3 runs (7 atoms, 75 k-points): from 14 s (bands at 6 k-points) to 20 s (bands at 16 k-points) on 4 vCPUs (Intel Xeon), summing to 49 s.", "Gaussian-process model of a hybrid's correction to the bands, 3 runs: 1 to 2 s each on 4 vCPUs (AMD EPYC), summing to 5 s.", "Our DFT code, HSE06+SOC single point with band energies, 2 runs (7 atoms, 32 k-points, light settings): 29 s (bands at 20 k-points) and 37 s (bands at 28 k-points) on 16 vCPUs (AMD EPYC).", "BoltzTraP2, band interpolation and Boltzmann transport (7 atoms, 10 bands, 97 irreducible k-points): 5 s on 4 vCPUs (AMD EPYC).", "BoltzTraP2, band interpolation and search for valleys (7 atoms, 10 bands, 97 irreducible k-points): 3 s on 4 vCPUs (AMD EPYC).", "Together these used 36 vCPU-minutes."]}}